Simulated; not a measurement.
{"formula": "CaMg9Zn2", "space_group": "I4_1/amd", "property": "orbital make-up of the electronic states", "method": {"name": "r²SCAN, with Löwdin's projections of the states", "program": "our DFT code", "known_error": "In our tests on 61 crystals, our DFT code and VASP agreed within 0.05 eV on a centre and 1 point on a share nine times in ten, but another choice of orbitals often changes a share by 10 to 60% of itself, and typically moves a centre by 0.1 eV, or by 0.3 for an early metal's d and 0.7 for a metal's p."}, "notes": ["Our DFT code projects the states on free atoms' orbitals, made orthogonal by Löwdin's method, and our own script averages over energy, so counts and shares are approximate.", "A shell's centre is the mean energy of the middle 80% of its filled states, over all its element's atoms, and its marks are the means around their 10% and 90% points. Its count includes its share of the bonds, so a formally empty shell has one too.", "In our tests against measurement (in arXiv:1505.05245 and arXiv:2007.11150), r²SCAN put the d states of Zn and Cd 1.6 to 3.2 eV too high.", "Energies are from the Fermi level, and states are counted down to −17 eV. A shell may have gaps between its marks, so its centre is a mean and needn't be a level. Weight in a distant band can pull a mark far out, and the centre too.", "Densities of states are of both spins, and are converged to about 5%, except beside narrow peaks and in dips. Those at the Fermi level are averaged over about 0.1 eV, so beside a steep edge they take in its tail.", "The empty d shell of Ca is projected on for the shares, and not for the counts.", "The d shell of Ca is wide enough to take in part of the neighbours' states, so its weight at the Fermi level can be too high."], "caution": "Some of these results are doubtful; see the notes after them.", "structure": {"origin_choice": 2, "cell": {"a": 11.966, "c": 7.55}, "sites": [["Ca", "4a", 0, 0.75, 0.125], ["Mg", "4b", 0, 0.25, 0.375], ["Mg", "32i", 0.1229, 0.0518, 0.1866], ["Zn", "8d", 0, 0, 0.5]], "relaxed_in": "r²SCAN", "starting_structure": "a calculated one from the Alexandria database"}, "values": {"filled_shells": {"Zn 3d": {"electrons_per_atom": 10.0, "centre_eV": -7.49, "lower_mark_eV": -7.5, "upper_mark_eV": -7.4}}, "states_at_the_fermi_level_per_eV_per_atom": 0.33, "mean_states_per_eV_per_atom_in_ranges_from_the_fermi_level": {"−1.5 to 0 eV": 0.41, "−0.3 to 0 eV": 0.3, "0 to 0.3 eV": 0.3, "0 to 1.5 eV": 0.38}, "shares_at_the_fermi_level_percent": {"Ca 3d": 14, "the rest": 85}, "states_at_the_fermi_level_per_eV_per_atom_of_its_element": {"Ca 3d": 0.58, "Zn 3d": 0.003}}, "ground_state": {"method": "r²SCAN", "program": "our DFT code", "energy_above_hull_meV_per_atom": 11, "magnetic_order": "none"}, "notes_on_the_results": {"notes": ["Within 1.5 eV of the Fermi level the density of states, per eV and atom and averaged over about 0.1 eV, is highest (0.49) at −0.65 eV. Within 1.5 eV of the Fermi level it is lowest (0.28) at +0.20 eV.", "The rest of the states lies in shells that aren't named, such as most elements' outer s, or in no orbital, as between the atoms. At the Fermi level it is so large that the named shells are a poor description. Most metals' empty p shells aren't projected on, so their neighbours' counts and shares take in part of that weight."]}, "run_times": {"this_property": ["Our DFT code, r²SCAN single point with density of states, 2 runs (24 atoms, 6×6×6 k-mesh, 11×11×11 k-mesh for the density of states): 84 s to 1.8 min each on 16 vCPUs (Intel Xeon).", "Of these, the runs added for the analysis of the shells (methods run: r²SCAN) used 29 vCPU-minutes.", "Of these, the runs added for the analysis of the Fermi level (methods run: r²SCAN) used 22 vCPU-minutes.", "A calculation may also rest on runs that weren't added for it."]}}